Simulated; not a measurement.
{"formula": "KCN", "space_group": "Pmmn", "property": "the elastic constants, and the bulk, shear and Young's moduli", "method": {"name": "small strains, starting from the crystal as relaxed in BEEF-vdW", "program": "VASP 6.6.1", "run_in": "BEEF-vdW", "as_run": ["VASP strained the relaxed crystal, in BEEF-vdW."], "by_quantity": ["bulk modulus: BEEF-vdW, Hill's mean", "elastic constant C₁₁, elastic constant C₁₂, elastic constant C₁₃, elastic constant C₃₃, elastic constant C₄₄, elastic constant C₆₆: BEEF-vdW; in the model cell's axes, which needn't be the real crystal's"], "in_general": "The cell is strained slightly along each independent direction, its atoms are relaxed, and the elastic constants are read from the stresses, in the ground state's own method and magnetic order. The moduli are Hill's means for a dense polycrystal at 0 K. They say how a perfect crystal gives at first, and nothing of when it yields or breaks. Our DFT code, VASP or ABINIT gives the forces and stresses, and our own scripts fit the constants to them. Outside our DFT code they also relax the atoms, and they correct VASP's stress for its cutoff.", "caveats": ["At room temperature it is cubic, with its CN ions oriented at random. This is the ordered orthorhombic form that it takes when cold."]}, "notes": ["VASP strained the relaxed crystal, in BEEF-vdW."], "caution": "Some of these results are doubtful; see the notes after them.", "values": {"bulk_modulus_in_GPa": 16, "shear_modulus_in_GPa": 6, "Young's_modulus_in_GPa": 15}, "structure": {"origin_choice": 2, "cell": {"a": 4.282, "b": 6.269, "c": 5.383}, "sites": [["K", "2a", 0.25, 0.25, 0.2286], ["C", "2b", 0.25, 0.75, 0.3556], ["N", "2b", 0.25, 0.75, 0.1371]], "relaxed_in": "BEEF-vdW", "starting_structure": "a calculated one from the Materials Cloud three-dimensional crystals database, as copied in the data set Massive Atomic Diversity"}, "notes_on_the_results": {"notes": ["Elastic constants in GPa (atoms relaxed under strains of about 1%, x along a and y in the plane of a and b): C₁₁ = 26.0, C₁₂ = 4.1, C₁₃ = 17.2, C₂₂ = 30.9, C₂₃ = 5.6, C₃₃ = 37.3, C₄₄ = 2.0, C₅₅ = 5.2, C₆₆ = 4.8.", "A polycrystal, by Hill's mean: bulk modulus 16.0 GPa, shear modulus 5.7 GPa, Young's modulus 15.3 GPa, Poisson's ratio 0.34. The crystal is so anisotropic that the mean is only a rough guide, since Reuss's and Voigt's bounds put the shear modulus between 4.5 and 6.9 GPa."]}, "run_times": {"this_calculation": ["The learned potential PET-OMat, finite-difference Hessian to precondition DFT's relaxation, 7 runs (6 atoms): 7 to 9 s each on 4 vCPUs (AMD EPYC), summing to 53 s.", "VASP, BEEF-vdW relaxation in a fixed cell for the elastic constants, 7 runs (6 atoms, 120 k-points): from 52 s (2 steps) to 2.6 min (5 steps) on 16 vCPUs, summing to 12 min.", "Together these used 3.3 vCPU-hours."]}}